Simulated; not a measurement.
{"formula": "Zr2TiNi2", "space_group": "P4/mbm", "property": "Bader charges", "method": {"name": "r²SCAN, with Bader's analysis of the density", "program": "our DFT code", "known_error": "In our tests on over 100 crystals, our DFT code's and VASP's mean charges of an element differed by 0.01 e in the median, and by about 0.3 e at most, in perchlorates, where our DFT code's match a calculation with all the electrons."}, "notes": ["A Bader charge is not an oxidation state: in a salt it's usually smaller, and in an alloy it also counts how the atoms share the space.", "Our own script averages the atoms' charges, and gives any maximum of the density on a bond between two like atoms of a non-metal or metalloid to those atoms.", "Electrons between the atoms, as in an electride, count as an atom's unless the density has a maximum there."], "caution": "The crystal's structure or ground state is in some doubt; see the notes after the results.", "structure": {"cell": {"a": 7.169, "c": 3.252}, "sites": [["Zr", "4g", 0.1719, 0.6719, 0], ["Ti", "2b", 0, 0, 0.5], ["Ni", "4h", 0.3746, 0.8746, 0.5]], "relaxed_in": "r²SCAN", "starting_structure": "a calculated one from the Alexandria database"}, "values": {"mean_charges_e": {"Zr": 1.3, "Ti": 0.73, "Ni": -1.66}, "mean_basin_volumes_Å3": {"Zr": 15.0, "Ti": 15.1, "Ni": 19.2}}, "ground_state": {"method": "r²SCAN", "program": "our DFT code", "energy_above_hull_meV_per_atom": 78, "magnetic_order": "antiferromagnetic", "kind_of_order_is_decided_in_this_method": false}, "notes_on_the_results": {"notes": ["The remaining notes are on the crystal's structure and ground state.", "The magnetic order is undecided, since the lowest states are too close to rank with confidence. DFT often gives a metal weak moments that the real one lacks, so this one's may not be real."]}, "run_times": {"this_property": ["Our DFT code, r²SCAN single point with Bader charges (20 atoms, 256 k-points, spin-polarised): 4.4 min on 16 vCPUs (Intel Xeon)."]}}